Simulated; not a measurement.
{"formula": "C14H11F2N3S", "space_group": "P-1", "property": "orbital make-up of the electronic states", "method": {"name": "r²SCAN+rVV10, with Löwdin's projections of the states", "program": "our DFT code", "known_error": "In our tests on 61 crystals, our DFT code and VASP agreed within 0.05 eV on a centre and 1 point on a share nine times in ten, but another choice of orbitals often changes a share by 10 to 60% of itself, and typically moves a centre by 0.1 eV, or by 0.3 for an early metal's d and 0.7 for a metal's p."}, "notes": ["Our DFT code projects the states on free atoms' orbitals, made orthogonal by Löwdin's method, and our own script averages over energy, so counts and shares are approximate.", "A shell's centre is the mean energy of the middle 80% of its filled states, over all its element's atoms, and its marks are the means around their 10% and 90% points. Its count includes its share of the bonds, so a formally empty shell has one too.", "Energies are from the valence-band top, and states are counted down to −12 eV. A shell may have gaps between its marks, so its centre is a mean and needn't be a level. Weight in a distant band can pull a mark far out, and the centre too.", "The shares of the highest filled and the lowest empty state are means over any states that are degenerate with them. Those within 0.3 eV can differ, since a flatter band nearby can outweigh that state.", "The rest of the states lies in shells that aren't named, such as most elements' outer s, or in no orbital, as between the atoms.", "The remaining notes are on the crystal's structure and ground state.", "In a crystal of molecules, the gap in r²SCAN+rVV10 was typically 35 to 45% narrower than by G₀W₀ in our tests."], "caution": "Some of these results are doubtful; see the notes after them.", "structure": {"cell": {"a": 7.195, "b": 8.709, "c": 10.876, "alpha": 104.57, "beta": 91.94, "gamma": 110.22}, "sites": [["C", "2i", 0.0247, 0.3029, 0.3654], ["C", "2i", 0.0471, 0.8152, 0.4535], ["C", "2i", 0.0753, 0.3025, 0.4903], ["C", "2i", 0.1581, 0.8182, 0.6989], ["C", "2i", 0.1605, 0.4212, 0.2977], ["C", "2i", 0.2232, 0.9349, 0.5249], ["C", "2i", 0.2313, 0.4855, 0.0347], ["C", "2i", 0.2326, 0.639, 0.1169], ["C", "2i", 0.2425, 0.3468, 0.0742], ["C", "2i", 0.2484, 0.483, 0.9055], ["C", "2i", 0.2853, 0.9386, 0.6479], ["C", "2i", 0.3009, 0.1894, 0.2075], ["C", "2i", 0.2689, 0.0631, 0.0771], ["C", "2i", 0.3458, 0.5566, 0.3832], ["H", "2i", 0.0069, 0.8135, 0.3563], ["H", "2i", 0.0725, 0.4809, 0.2569], ["H", "2i", 0.2133, 0.3953, 0.5466], ["H", "2i", 0.1204, 0.9639, 0.0555], ["H", "2i", 0.2231, 0.1274, 0.2762], ["H", "2i", 0.3051, 0.631, 0.4671], ["H", "2i", 0.4268, 0.0307, 0.701], ["H", "2i", 0.3795, 0.0034, 0.0678], ["H", "2i", 0.4602, 0.2542, 0.2441], ["H", "2i", 0.4423, 0.4973, 0.4147], ["H", "2i", 0.4308, 0.6429, 0.3309], ["N", "2i", 0.2198, 0.3165, 0.1879], ["N", "2i", 0.2382, 0.7693, 0.1816], ["N", "2i", 0.2658, 0.4828, 0.7996], ["S", "2i", 0.2977, 0.19, 0.9643], ["F", "2i", 0.2144, 0.821, 0.8198], ["F", "2i", 0.3403, 0.0537, 0.4737]], "relaxed_in": "r²SCAN+rVV10", "starting_structure": "a measured one from the Crystallography Open Database"}, "values": {"filled_shells": {"C 2p": {"electrons_per_atom": 2.7, "centre_eV": -5.18, "lower_mark_eV": -9.7, "upper_mark_eV": -1.5}, "H 1s": {"electrons_per_atom": 0.7, "centre_eV": -5.56, "lower_mark_eV": -10.3, "upper_mark_eV": -2.9}, "N 2p": {"electrons_per_atom": 3.5, "centre_eV": -3.6, "lower_mark_eV": -8.0, "upper_mark_eV": -0.8}, "S 3p": {"electrons_per_atom": 3.9, "centre_eV": -2.94, "lower_mark_eV": -6.8, "upper_mark_eV": -0.3}, "F 2p": {"electrons_per_atom": 5.3, "centre_eV": -5.94, "lower_mark_eV": -9.3, "upper_mark_eV": -3.1}}, "shares_within_0.3_eV_of_the_valence_band_top_percent": {"N 2p": 43, "C 2p": 41, "S 3p": 11, "H 1s": 2, "F 2p": 1, "the rest": 2}, "shares_within_0.3_eV_of_the_conduction_band_bottom_percent": {"C 2p": 58, "N 2p": 26, "S 3p": 8, "H 1s": 2, "the rest": 7}, "shares_of_the_highest_filled_state_percent": {"C 2p": 41, "N 2p": 38, "S 3p": 17, "H 1s": 2, "the rest": 2}, "shares_of_the_lowest_empty_state_percent": {"C 2p": 56, "N 2p": 26, "S 3p": 8, "H 1s": 3, "the rest": 7}}, "ground_state": {"method": "r²SCAN+rVV10", "program": "our DFT code", "energy_above_hull_meV_per_atom": 334, "magnetic_order": "none"}, "notes_on_the_results": {"notes": ["What a shell has below the lowest energy that is counted, as in the 2s bands of N, O and F, is left out, so its count can be short. That limit may run through a band here, so the marks and centres of H 1s may depend on it.", "The remaining notes are on the crystal's structure and ground state.", "Its volume ends 8% smaller and its cell's a ends 6% shorter than in the measured structure from which it began. The calculation leaves out thermal and zero-point expansion."]}, "run_times": {"this_property": ["Our DFT code, r²SCAN+rVV10 single point with density of states (62 atoms, 48 k-points, 378-point k-mesh for the density of states): 8.1 min on 16 vCPUs (Intel Xeon)."]}}